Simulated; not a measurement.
{"formula": "BaCa2Si3O9", "space_group": "P-1", "property": "orbital make-up of the electronic states", "method": {"name": "r²SCAN, with Löwdin's projections of the states", "program": "our DFT code", "known_error": "In our tests on 61 crystals, our DFT code and VASP agreed within 0.05 eV on a centre and 1 point on a share nine times in ten, but another choice of orbitals often changes a share by 10 to 60% of itself, and typically moves a centre by 0.1 eV, or by 0.3 for an early metal's d and 0.7 for a metal's p."}, "notes": ["Our DFT code projects the states on free atoms' orbitals, made orthogonal by Löwdin's method, and our own script averages over energy, so counts and shares are approximate.", "A shell's centre is the mean energy of the middle 80% of its filled states, over all its element's atoms, and its marks are the means around their 10% and 90% points. Its count includes its share of the bonds, so a formally empty shell has one too.", "What a shell has below the lowest energy that is counted, as in the 2s bands of N, O and F, is left out, so its count can be short.", "Energies are from the valence-band top, and states are counted down to −12 eV, or −17 for Ba 5p. A shell may have gaps between its marks, so its centre is a mean and needn't be a level. Weight in a distant band can pull a mark far out, and the centre too.", "The shares of the highest filled and the lowest empty state are means over any states that are degenerate with them. Those within 0.3 eV can differ, since a flatter band nearby can outweigh that state.", "The empty d shells of Ba and Ca are projected on for the shares, and not for the counts.", "The d shells of Ba and Ca are wide enough to take in part of the neighbours' states, so their weight in the filled states can be too high.", "These states are calculated without spin–orbit coupling, which would split Ba 5p.", "The remaining notes are on the crystal's structure and ground state.", "The gap in r²SCAN is typically 20 to 30% too narrow, by our tests."], "caution": "Some of these results are doubtful; see the notes after them.", "structure": {"cell": {"a": 6.693, "b": 6.759, "c": 9.622, "alpha": 88.28, "beta": 69.79, "gamma": 77.73}, "sites": [["Ba", "2i", 0.1691, 0.4515, 0.1514], ["Ca", "2i", 0.2261, 0.9379, 0.8277], ["Ca", "2i", 0.2749, 0.2208, 0.4891], ["Si", "2i", 0.2306, 0.7351, 0.4809], ["Si", "2i", 0.2917, 0.9413, 0.1951], ["Si", "2i", 0.3766, 0.4036, 0.7764], ["O", "2i", 0.0385, 0.6407, 0.5866], ["O", "2i", 0.138, 0.8618, 0.3548], ["O", "2i", 0.1534, 0.0087, 0.0892], ["O", "2i", 0.2275, 0.601, 0.8755], ["O", "2i", 0.2337, 0.2669, 0.7366], ["O", "2i", 0.337, 0.8729, 0.5557], ["O", "2i", 0.4001, 0.1134, 0.2328], ["O", "2i", 0.4252, 0.5454, 0.3722], ["O", "2i", 0.4826, 0.7298, 0.1242]], "relaxed_in": "r²SCAN", "starting_structure": "a measured one from the Crystallography Open Database"}, "values": {"filled_shells": {"Ba 5p": {"electrons_per_atom": 5.9, "centre_eV": -10.36, "lower_mark_eV": -10.5, "upper_mark_eV": -9.2}, "Si 3p": {"electrons_per_atom": 0.9, "centre_eV": -4.19, "lower_mark_eV": -6.7, "upper_mark_eV": -1.7}, "O 2p": {"electrons_per_atom": 5.2, "centre_eV": -2.39, "lower_mark_eV": -5.6, "upper_mark_eV": -0.7}}, "shares_within_0.3_eV_of_the_valence_band_top_percent": {"O 2p": 95, "Ba 5d": 1, "Ca 3d": 1, "Si 3p": 1, "the rest": 2}, "shares_within_0.3_eV_of_the_conduction_band_bottom_percent": {"Ba 5d": 4, "O 2p": 3, "Ca 3d": 3, "Si 3p": 1, "the rest": 90}, "shares_of_the_highest_filled_state_percent": {"O 2p": 95, "Ba 5d": 1, "Ca 3d": 1, "Si 3p": 1, "the rest": 2}, "shares_of_the_lowest_empty_state_percent": {"Ba 5d": 3, "Ca 3d": 2, "O 2p": 1, "the rest": 93}}, "ground_state": {"method": "r²SCAN", "program": "our DFT code", "energy_above_hull_meV_per_atom": 0, "magnetic_order": "none"}, "notes_on_the_results": {"notes": ["The highest energy at which Ba 5p holds most of the states is −10.23 eV, and the next band begins 2.80 eV above that.", "The rest of the states lies in shells that aren't named, such as most elements' outer s, or in no orbital, as between the atoms. At the conduction-band bottom it is so large that the named shells are a poor description. Most metals' empty p shells aren't projected on, so their neighbours' counts and shares take in part of that weight."]}, "run_times": {"this_property": ["Our DFT code, r²SCAN single point with density of states, 2 runs (30 atoms, 48 k-points, 486-point k-mesh for the density of states): 1.7 min each on 16 vCPUs (AMD EPYC).", "Of these, the runs added for the analysis of the shells (methods run: r²SCAN) used 28 vCPU-minutes.", "Of these, the runs added for the analysis of the band edges (methods run: r²SCAN) used 27 vCPU-minutes.", "A calculation may also rest on runs that weren't added for it."]}}